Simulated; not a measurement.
{"formula": "C15H8BrCl2FO", "space_group": "Pc", "property": "electric field gradients and quadrupole couplings", "method": {"name": "r²SCAN+rVV10", "program": "dft", "known_error": "In our tests on 74 crystals, 83 quadrupole couplings of various elements lay typically 10% from the measured ones, and within 25% four times in five, though small ones can be far off."}, "notes": ["The gradients are for atoms at rest. Vzz is the tensor's principal value of largest size. A coupling is the size of eQVzz/h, for the isotope's tabulated quadrupole moment Q (Stone, IAEA, INDC(NDS)-0833, 2021). A site's number counts its element's sites in the structure's order.", "Our tests had no ²H. Where water or a CH₃, NH₃ or NH₄ group turns, a measured coupling is an average, and can be far smaller.", "The remaining notes are on the crystal's structure and ground state.", "In a crystal of molecules, the gap in r²SCAN+rVV10 was typically 35 to 45% narrower than by G₀W₀ in our tests."], "caution": "Some of these results are doubtful; see the notes after them.", "structure": {"cell": {"a": 6.586, "b": 14.245, "c": 7.399, "beta": 95.31}, "sites": [["C", "2a", 0, 0.0061, 0], ["C", "2a", 0.0916, 0.1846, 0.5496], ["C", "2a", 0.1226, 0.2867, 0.5952], ["C", "2a", 0.1898, 0.0206, 0.5812], ["C", "2a", 0.234, 0.1153, 0.6049], ["C", "2a", 0.2907, 0.3367, 0.5201], ["C", "2a", 0.3766, 0.3035, 0.3742], ["C", "2a", 0.5465, 0.3051, 0.0959], ["C", "2a", 0.5412, 0.3374, 0.2752], ["C", "2a", 0.7037, 0.3304, 0.994], ["C", "2a", 0.7006, 0.3952, 0.3501], ["C", "2a", 0.8626, 0.3862, 0.071], ["C", "2a", 0.8601, 0.4183, 0.2485], ["C", "2a", 0.8586, 0.0629, 0.4427], ["C", "2a", 0.9022, 0.1569, 0.468], ["H", "2a", 0.3009, 0.0321, 0.1283], ["H", "2a", 0.3057, 0.2392, 0.319], ["H", "2a", 0.4241, 0.2604, 0.0373], ["H", "2a", 0.7059, 0.3065, 0.8554], ["H", "2a", 0.7032, 0.4195, 0.4886], ["H", "2a", 0.7875, 0.2088, 0.4254], ["H", "2a", 0.988, 0.4038, 0.9921], ["H", "2a", 0.9835, 0.462, 0.3076], ["O", "2a", 1.007, 0.3241, 0.6927], ["Br", "2a", 0.3564, 0.4527, 0.6342], ["Cl", "2a", 0.4659, 0.1445, 0.7207], ["Cl", "2a", 0.9386, 0.123, 0.9752], ["F", "2a", 0.6762, 0.0379, 0.363]], "relaxed_in": "r²SCAN+rVV10", "starting_structure": "a measured one from the Crystallography Open Database"}, "values": {"sites": {"C1": {"Vzz_1e21_V_per_m2": -2.87, "asymmetry": 0.86}, "C2": {"Vzz_1e21_V_per_m2": 1.76, "asymmetry": 0.27}, "C3": {"Vzz_1e21_V_per_m2": 4.08, "asymmetry": 0.09}, "C4": {"Vzz_1e21_V_per_m2": 2.0, "asymmetry": 0.25}, "C5": {"Vzz_1e21_V_per_m2": -2.96, "asymmetry": 0.82}, "C6": {"Vzz_1e21_V_per_m2": 2.79, "asymmetry": 0.99}, "C7": {"Vzz_1e21_V_per_m2": 3.36, "asymmetry": 0.13}, "C8": {"Vzz_1e21_V_per_m2": 3.09, "asymmetry": 0.27}, "C9": {"Vzz_1e21_V_per_m2": 2.33, "asymmetry": 0.56}, "C10": {"Vzz_1e21_V_per_m2": 3.29, "asymmetry": 0.01}, "C11": {"Vzz_1e21_V_per_m2": 3.28, "asymmetry": 0.22}, "C12": {"Vzz_1e21_V_per_m2": 3.62, "asymmetry": 0.03}, "C13": {"Vzz_1e21_V_per_m2": 3.2, "asymmetry": 0.05}, "C14": {"Vzz_1e21_V_per_m2": 3.83, "asymmetry": 0.94}, "C15": {"Vzz_1e21_V_per_m2": 2.4, "asymmetry": 0.19}, "H1": {"Vzz_1e21_V_per_m2": 2.87, "asymmetry": 0.08, "isotope": "2H", "quadrupole_coupling_size_MHz": 0.198, "highest_NQR_line_MHz": 0.153}, "H2": {"Vzz_1e21_V_per_m2": 2.75, "asymmetry": 0.09, "isotope": "2H", "quadrupole_coupling_size_MHz": 0.19, "highest_NQR_line_MHz": 0.147}, "H3": {"Vzz_1e21_V_per_m2": 2.84, "asymmetry": 0.07, "isotope": "2H", "quadrupole_coupling_size_MHz": 0.197, "highest_NQR_line_MHz": 0.151}, "H4": {"Vzz_1e21_V_per_m2": 2.86, "asymmetry": 0.04, "isotope": "2H", "quadrupole_coupling_size_MHz": 0.198, "highest_NQR_line_MHz": 0.15}, "H5": {"Vzz_1e21_V_per_m2": 2.86, "asymmetry": 0.07, "isotope": "2H", "quadrupole_coupling_size_MHz": 0.198, "highest_NQR_line_MHz": 0.151}, "H6": {"Vzz_1e21_V_per_m2": 2.83, "asymmetry": 0.07, "isotope": "2H", "quadrupole_coupling_size_MHz": 0.196, "highest_NQR_line_MHz": 0.15}, "H7": {"Vzz_1e21_V_per_m2": 2.85, "asymmetry": 0.03, "isotope": "2H", "quadrupole_coupling_size_MHz": 0.197, "highest_NQR_line_MHz": 0.149}, "H8": {"Vzz_1e21_V_per_m2": 2.86, "asymmetry": 0.06, "isotope": "2H", "quadrupole_coupling_size_MHz": 0.198, "highest_NQR_line_MHz": 0.151}, "O": {"Vzz_1e21_V_per_m2": -18.1, "asymmetry": 0.3, "isotope": "17O", "quadrupole_coupling_size_MHz": 11.2, "highest_NQR_line_MHz": 3.3}, "Br": {"Vzz_1e21_V_per_m2": 77.4, "asymmetry": 0.17, "isotope": "79Br", "quadrupole_coupling_size_MHz": 578, "highest_NQR_line_MHz": 290}, "Cl1": {"Vzz_1e21_V_per_m2": 36.4, "asymmetry": 0.15, "Vzz_axis": "towards a neighbouring C", "isotope": "35Cl", "quadrupole_coupling_size_MHz": 71.8, "highest_NQR_line_MHz": 36.1}, "Cl2": {"Vzz_1e21_V_per_m2": 36.8, "asymmetry": 0.12, "Vzz_axis": "towards a neighbouring C", "isotope": "35Cl", "quadrupole_coupling_size_MHz": 72.8, "highest_NQR_line_MHz": 36.5}, "F": {"Vzz_1e21_V_per_m2": 27.9, "asymmetry": 0.19}}}, "ground_state": {"method": "r²SCAN+rVV10", "program": "dft", "energy_above_hull_meV_per_atom": 278, "magnetic_order": "none"}, "notes_on_the_results": {"notes": ["By Löwdin's projections, Cl1's p orbital along the axis of Vzz holds 1.26 electrons, and the two across it 1.93 each on average; Cl2's p orbital along the axis of Vzz holds 1.24 electrons, and the two across it 1.93 each on average. These counts move charge from anions to cations, so they compare only between sites with like neighbours, and to about 0.03 electron. In our tests such counts followed large changes of a gradient, but not always those of about 10%.", "Where the asymmetry is near 1, Vzz's sign and axis say little.", "The remaining notes are on the crystal's structure and ground state.", "Its volume ends 5% smaller than in the measured structure from which it began. The calculation leaves out thermal and zero-point expansion."]}, "run_times": {"this_property": ["r²SCAN+rVV10 single point with electric field gradients (56 atoms, 60 k-points): 45 s on 16 vCPUs (Intel Xeon).", "r²SCAN+rVV10 single point (56 atoms, 60 k-points): 69 s on 16 vCPUs (Intel Xeon).", "Together these used 30 vCPU-minutes."]}}